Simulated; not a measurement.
{"material": "amorphous Si₆₇Sr₂₀Al₁₃ oxide", "family": "silicate glasses and oxynitrides", "design": {"base": "Si", "second": "Al", "second_percent": 13, "third": "Sr", "third_percent": 20, "fourth": null, "fourth_percent": 0, "nitrogen": 0}, "nominal_atomic_percent": {"Al": 4.75, "O": 63.44, "Si": 24.5, "Sr": 7.31}, "method": "One cell of this glass, which learned potentials quenched from the melt and DFT then relaxed. One cell's values scatter about the glass's. Springs kept the hot anions from pairing. So fast a quench leaves more disorder than a real glass has, and the composition may really crystallise or unmix. VASP then calculated the cells in r²SCAN+rVV10 at one k-point, without spin. A cell counts as relaxed if no force is over 0.15 eV/Å. A learned potential proposes how the ions follow a strain or a field, and directions in which it slides are pinned. That can leave one cell's modulus a fifth too high. The moduli are Voigt's averages, an upper bound. Neighbours are counted within 1.32 times the cation's usual distance to its three nearest anions, and their means are over the cations. The mean bond length averages each kind of bond's median. The formation energy is from the elements' crystals and molecules, whose runs had their own cutoff and k-meshes, with no correction. The electrons' responses are plain r²SCAN's. The spectrum is of independent electrons on a finer mesh, with the empty bands raised by HSE06's shift. Tauc's line is fitted where α is 30,000 to 200,000 per cm, and no gap is given where it ends well below the cells' lowest transitions. The index is at 633 nm, from ε∞ in a finite field, with that spectrum's dispersion.", "check_against_measurements": {"summary": "Against measurements on dense films and bulk glasses of oxides and oxynitrides, this method's mean error, and its root-mean-square error in a change, were: density 1% low and 5% (45 cases); Young's modulus 18% low and 21% (29 cases); index 1% high and 3% (34 cases); dielectric constant κ 3% low and 37% (76 cases); Tauc gap 13% low and 23% (31 cases, and 1 with no value). Over amorphous materials of all sorts, they were 1% high and 2% for 50 bond lengths, and 1% high and 13% for 53 coordination numbers. No formation energy or thermal conductivity was compared.", "properties": {"density": {"bar": "met", "least_change_taken_as_resolved": "12%"}, "Young's modulus": {"bar": "missed, with an error in a change of 21% (23% among films), against a bar of 11% and 64% for predicting no change", "least_change_taken_as_resolved": "26%"}, "refractive index": {"bar": "missed, with an error in a change of 4.1% among films, against a bar of 3.5% and 19% for predicting no change", "least_change_taken_as_resolved": "7%"}, "dielectric constant κ": {"bar": "missed, with an error in a change of 37% (45% among films), against a bar of 15% and 90% for predicting no change", "least_change_taken_as_resolved": "57%"}, "Tauc gap": {"bar": "missed, with an error in a change of 23%, against a bar of 9% and 39% for predicting no change", "least_change_taken_as_resolved": "26%"}, "mean bond length": {"bar": "missed, with an error in a change of 2.7% among films, against a bar of 2% and 22% for predicting no change", "least_change_taken_as_resolved": "4%"}, "mean coordination number": {"bar": "missed, with an error in a change of 13% (15% among films), against a bar of 10% and 69% for predicting no change", "least_change_taken_as_resolved": "17%"}}}, "atoms_in_the_cell": {"Al": 4, "O": 64, "Si": 25, "Sr": 8}, "density_g_per_cm3": 2.994, "youngs_modulus_gpa": 69.338, "mean_coordination": 4.649, "mean_bond_length_angstrom": 1.987, "formation_energy_ev_per_atom": -3.112, "bulk_modulus_gpa": 44.406, "shear_modulus_gpa": 27.964, "failures": [], "structure_from_the_learned_potential": {"cubic_cell_side_angstrom": 11.216, "positions_angstrom": {"Al": [[3.467, 1.297, 9.886], [10.148, 4.738, 6.319], [10.824, 0.635, 4.433], [1.259, 9.336, 0.732]], "O": [[9.871, 7.925, 3.696], [6.855, 4.566, 3.53], [3.681, 2.964, 9.419], [3.459, 9.542, 2.829], [4.722, 3.06, 3.319], [4.267, 5.423, 4.04], [3.211, 10.176, 5.387], [5.708, 0.644, 3.907], [7.812, 3.509, 9.553], [8.211, 8.229, 6.73], [9.967, 10.328, 4.663], [3.901, 1.226, 0.378], [8.644, 4.286, 5.468], [7.506, 2.894, 0.873], [1.662, 4.819, 8.347], [10.17, 2.774, 1.072], [0.095, 5.131, 5.053], [0.917, 5.387, 10.846], [9.185, 1.266, 10.016], [0.693, 3.907, 2.796], [3.644, 1.663, 5.308], [10.838, 8.188, 6.095], [6.634, 9.329, 2.888], [6.551, 1.295, 9.125], [8.492, 0.561, 1.514], [5.597, 3.984, 5.753], [10.582, 3.395, 7.391], [3.098, 7.668, 4.562], [5.832, 7.465, 4.526], [4.33, 11.153, 9.204], [7.282, 8.077, 0.043], [3.239, 1.036, 2.866], [5.991, 10.374, 7.377], [9.481, 7.176, 1.06], [9.961, 1.709, 5.445], [1.329, 9.832, 8.164], [2.533, 8.091, 0.878], [7.253, 6.786, 2.318], [4.782, 7.398, 2.126], [2.49, 0.719, 7.296], [0.374, 6.407, 2.589], [5.227, 4.786, 8.452], [9.628, 6.085, 7.285], [7.798, 5.448, 0.05], [1.193, 0.545, 5.075], [1.689, 7.403, 9.096], [4.908, 9.373, 0.504], [11.13, 1.244, 2.858], [11.037, 0.842, 7.789], [3.389, 5.5, 10.282], [10.306, 8.286, 8.555], [1.882, 10.879, 1.049], [5.529, 4.134, 11.009], [1.604, 2.287, 1.099], [4.407, 6.614, 6.533], [8.562, 2.605, 3.218], [11.127, 8.976, 1.729], [1.063, 9.146, 4.136], [0.375, 9.337, 10.456], [5.247, 7.936, 9.45], [8.518, 1.785, 7.561], [1.695, 0.986, 9.643], [9.471, 4.998, 3.105], [6.677, 10.176, 10.038]], "Si": [[3.898, 8.628, 1.545], [4.392, 6.778, 4.965], [5.9, 11.055, 8.802], [8.356, 4.077, 3.898], [6.193, 7.819, 2.956], [4.428, 1.558, 3.863], [2.664, 9.173, 4.204], [2.609, 0.474, 5.709], [11.04, 5.12, 3.486], [5.425, 4.225, 4.21], [10.035, 1.912, 7.005], [1.85, 5.776, 9.593], [8.725, 2.124, 1.655], [1.259, 0.27, 8.264], [5.968, 8.769, 10.542], [7.923, 6.819, 0.866], [4.486, 4.351, 9.761], [9.648, 7.703, 7.133], [0.274, 2.523, 2.021], [2.648, 1.01, 1.363], [7.146, 3.998, 10.967], [8.053, 1.919, 9.115], [10.498, 7.612, 2.234], [0.596, 8.625, 9.041], [10.741, 8.92, 4.668]], "Sr": [[6.093, 0.167, 1.58], [9.255, 10.27, 10.998], [6.856, 5.746, 7.065], [7.253, 10.15, 5.294], [3.48, 3.998, 6.925], [0.106, 3.2, 9.836], [2.541, 5.512, 1.478], [3.888, 8.763, 7.749]]}}, "structure_relaxed_by_dft": {"cubic_cell_side_angstrom": 11.203, "positions_angstrom": {"Al": [[3.451, 1.289, 9.881], [10.137, 4.747, 6.328], [10.82, 0.636, 4.427], [1.257, 9.328, 0.736]], "O": [[9.856, 7.912, 3.693], [6.852, 4.565, 3.514], [3.658, 2.96, 9.429], [3.465, 9.525, 2.832], [4.72, 3.056, 3.306], [4.265, 5.414, 4.032], [3.214, 10.161, 5.395], [5.716, 0.64, 3.901], [7.78, 3.51, 9.533], [8.188, 8.24, 6.727], [9.957, 10.324, 4.661], [3.906, 1.217, 0.38], [8.639, 4.295, 5.464], [7.498, 2.891, 0.869], [1.666, 4.805, 8.325], [10.164, 2.772, 1.065], [0.096, 5.13, 5.058], [0.914, 5.373, 10.83], [9.143, 1.264, 9.999], [0.696, 3.897, 2.802], [3.66, 1.659, 5.31], [10.822, 8.185, 6.1], [6.618, 9.323, 2.886], [6.509, 1.309, 9.085], [8.486, 0.554, 1.51], [5.605, 3.968, 5.742], [10.547, 3.401, 7.404], [3.098, 7.657, 4.57], [5.829, 7.446, 4.523], [4.301, 11.126, 9.195], [7.293, 8.082, 0.042], [3.238, 1.033, 2.874], [5.963, 10.352, 7.361], [9.493, 7.146, 1.052], [9.977, 1.733, 5.43], [1.32, 9.823, 8.139], [2.528, 8.08, 0.876], [7.268, 6.787, 2.323], [4.785, 7.379, 2.119], [2.478, 0.744, 7.292], [0.391, 6.401, 2.594], [5.224, 4.763, 8.445], [9.607, 6.092, 7.29], [7.776, 5.449, 0.045], [1.205, 0.549, 5.06], [1.674, 7.393, 9.08], [4.908, 9.353, 0.497], [11.125, 1.235, 2.848], [11.012, 0.841, 7.778], [3.382, 5.506, 10.264], [10.277, 8.297, 8.557], [1.885, 10.865, 1.06], [5.509, 4.13, 11.012], [1.618, 2.294, 1.096], [4.414, 6.59, 6.537], [8.563, 2.606, 3.213], [11.113, 8.971, 1.729], [1.062, 9.13, 4.135], [0.385, 9.342, 10.443], [5.254, 7.909, 9.433], [8.491, 1.778, 7.534], [1.68, 0.982, 9.64], [9.466, 4.999, 3.096], [6.66, 10.172, 10.016]], "Si": [[3.897, 8.612, 1.542], [4.39, 6.762, 4.968], [5.872, 11.042, 8.784], [8.353, 4.078, 3.893], [6.191, 7.807, 2.955], [4.436, 1.556, 3.86], [2.663, 9.161, 4.206], [2.615, 0.477, 5.707], [11.034, 5.117, 3.488], [5.427, 4.218, 4.198], [10.015, 1.918, 6.994], [1.845, 5.77, 9.573], [8.719, 2.121, 1.649], [1.248, 0.273, 8.254], [5.969, 8.755, 10.525], [7.929, 6.815, 0.864], [4.473, 4.348, 9.758], [9.624, 7.71, 7.135], [0.282, 2.519, 2.016], [2.653, 1.009, 1.37], [7.127, 3.997, 10.956], [8.018, 1.923, 9.087], [10.495, 7.6, 2.234], [0.588, 8.623, 9.029], [10.725, 8.91, 4.668]], "Sr": [[6.091, 0.158, 1.578], [9.243, 10.257, 10.97], [6.848, 5.747, 7.066], [7.24, 10.16, 5.28], [3.497, 3.935, 6.93], [0.117, 3.198, 9.826], [2.549, 5.489, 1.471], [3.883, 8.73, 7.738]]}}, "run_times": ["melt and quench on the learned potential PET-MAD-S 1.6 (with VASP's single points, to correct its pressure), 6 runs (96 to 101 atoms): 5,973 to 8,801 s each on 4 vCPUs (AMD EPYC).", "r²SCAN+rVV10 relaxation in VASP, 6 runs (96 to 101 atoms): 318 to 722 s each on 16 vCPUs (AMD EPYC, Intel Xeon).", "r²SCAN response to a field in VASP, 4 runs (96 to 101 atoms): 1,584 to 2,069 s each on 16 vCPUs (AMD EPYC).", "r²SCAN response to a field in VASP (again, by damped steps, as the Born charges had missed their sum rule), 2 runs (96 atoms): 2,447 to 2,453 s each on 16 vCPUs (AMD EPYC).", "r²SCAN+rVV10 force constants in VASP, 4 runs (96 to 101 atoms): 578 to 661 s each on 16 vCPUs (AMD EPYC, Intel Xeon).", "r²SCAN+rVV10 elastic constants in VASP, 5 runs (96 to 101 atoms): 639 to 1,268 s each on 16 vCPUs (AMD EPYC, Intel Xeon).", "HSE06 levels in VASP, 4 runs (96 to 101 atoms): 165 to 235 s each on 16 vCPUs (AMD EPYC, Intel Xeon).", "r²SCAN optical spectrum in VASP, 4 runs (96 to 101 atoms): 678 to 702 s each on 16 vCPUs (AMD EPYC).", "r²SCAN+rVV10 elastic constants in VASP, with no result: 1,467 s on 16 vCPUs (AMD EPYC)."]}